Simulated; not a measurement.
{"formula": "ScNbGe", "space_group": "P4/nmm", "property": "electric field gradients and quadrupole couplings", "method": {"name": "r²SCAN", "program": "dft", "known_error": "In our tests on 74 crystals, none a known magnet or with a U, 83 quadrupole couplings lay typically 10% from the measured ones, but small ones can be far off, and in four salts with nearly degenerate d orbitals Fe's Mössbauer splittings were mostly 1.6 to 3 times too large."}, "notes": ["The gradients are for atoms at rest. Vzz is the tensor's principal value of largest size. A coupling is the size of eQVzz/h, for the isotope's tabulated quadrupole moment Q (Stone, IAEA, INDC(NDS)-0833, 2021).", "The gradients are those of the magnetic state, whose order, uneven filling of the orbitals or slight distortion can give a site a gradient or an asymmetry that the structure's symmetry forbids. Where it makes a site's atoms differ, the largest is given. An NQR line leaves out the hyperfine field of that order, which would split it.", "The remaining notes are on the crystal's structure and ground state.", "r²SCAN can give a metal moments that are too large, or that the real one lacks, and can choose the wrong order."], "caution": "Some of these results are doubtful; see the notes after them.", "values": {"sites": {"Sc": {"Vzz_1e21_V_per_m2": -2.54, "asymmetry": 0.0, "isotope": "45Sc", "quadrupole_coupling_size_MHz": 13.5, "highest_NQR_line_MHz": 2.9}, "Nb": {"Vzz_1e21_V_per_m2": 1.16, "asymmetry": 0.0, "Vzz_axis": "along c", "isotope": "93Nb", "quadrupole_coupling_size_MHz": 8.96, "highest_NQR_line_MHz": 1.49}, "Ge": {"Vzz_1e21_V_per_m2": -2.51, "asymmetry": 0.0, "isotope": "73Ge", "quadrupole_coupling_size_MHz": 11.9, "highest_NQR_line_MHz": 1.98}}}, "structure": {"origin_choice": 2, "cell": {"a": 3.91, "c": 7.463}, "sites": [["Sc", "2c", 0.25, 0.25, 0.3537], ["Nb", "2a", 0.75, 0.25, 0], ["Ge", "2c", 0.25, 0.25, 0.7371]], "relaxed_in": "r²SCAN", "starting_structure": "a calculated one from the Open Quantum Materials Database"}, "ground_state": {"method": "r²SCAN", "program": "dft", "energy_above_hull_meV_per_atom": 0, "magnetic_order": "ferromagnetic"}, "notes_on_the_results": {"notes": ["By Löwdin's projections, Nb's d orbitals hold 4.37 electrons, and dxy + dx²−y² − (dxz + dyz)/2 − dz² is +0.17, with z along the axis of Vzz. These counts move charge from anions to cations, so they compare only between sites with like neighbours, and to about 0.03 electron. A positive imbalance makes Vzz more positive, but uneven p orbitals, which aren't counted, often outweigh it.", "At Sc and Ge, a coarser mesh of k-points may change the gradient by up to a quarter, or by 0.04 × 10²¹ V/m² where it is small."]}, "run_times": {"this_property": ["r²SCAN single point with electric field gradients, 2 runs (6 atoms, spin-polarised): 25 s (1,536 k-points) and 40 s (3,388 k-points) on 16 vCPUs (AMD EPYC).", "r²SCAN single point (6 atoms, 784 k-points, spin-polarised): 45 s on 4 vCPUs (AMD EPYC).", "Together these used 20 vCPU-minutes."]}}